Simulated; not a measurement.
{"formula": "KCeBr3", "space_group": "C2/m", "property": "effective masses", "method": {"name": "r²SCAN+U without spin–orbit coupling or phonons, as the bare bands' conductivity masses, averaged over each edge's carriers at 300 K", "program": "The DFT code and BoltzTraP2 26.3.1"}, "notes": ["A carrier's mass is the harmonic mean over directions.", "The distance to the next band is the least at one k-point, among the states within 0.1 eV of the edge.", "A density-of-states mass is that of one band with both spins which would hold as many carriers.", "The moments are held in their order, which a real crystal may have lost at 300 K. Another order, even of nearly the same energy, can halve or double a heavy mass.", "Values are capped at 50 mₑ. A heavier mass is only rough, and the interpolation's noise can make it far too light.", "These masses can depend strongly on the U, and with the same U two codes differed by a quarter in one of our tests. Real carriers in such a crystal may hop as small polarons, which are left out.", "Coordinates of k are in the reciprocal axes of the conventional cell.", "The remaining notes are on the crystal's structure and ground state.", "In our tests on UO₂, CeO₂ and CeF₃, the gap in r²SCAN+U was about 1 to 3 eV too narrow (against the measured gaps in Chen and Kaltsoyannis, J. Phys. Chem. C 126, 11426, 2022; Lukens et al., Chemical Science, 2023; and Itoh et al., Journal of Luminescence, 2009).", "r²SCAN+U can choose the wrong magnetic order, or give one to a crystal that really has none."], "caution": "Some of these results are doubtful; see the notes after them.", "structure": {"cell": {"a": 15.531, "b": 4.131, "c": 11.614, "beta": 107.06}, "sites": [["K", "4i", 0.0532, 0, 0.3701], ["Ce", "4i", 0.2607, 0, 0.1394], ["Br", "4i", 0.1049, 0, 0.9029], ["Br", "4i", 0.3487, 0, 0.7716], ["Br", "4i", 0.3862, 0, 0.3906]], "relaxed_in": "r²SCAN+U (U = 1 eV on Ce)", "starting_structure": "a calculated one from the Alexandria database"}, "values": {"electron_mass_mₑ": 6.3, "electron_masses_by_direction_mₑ": {"along b": 2.5, "along a": 15, "normal to the ab plane": "over 50"}, "electron_density_of_states_mass_mₑ": 5.3, "effective_density_of_conduction_states_at_300_K_per_cm3": 3.1e+20, "conduction_bottom_at": "zone-boundary point k = (1, 0, 0)", "distance_to_the_next_conduction_band_of_its_spin_eV": 0.0, "distance_to_the_conduction_bottom_of_the_other_spin_eV": 0.03, "hole_mass_mₑ": 5.9, "hole_masses_by_direction_mₑ": {"along b": 4.0, "at 6° from a": 4.5, "at 6° from the normal to the ab plane": 26}, "hole_density_of_states_mass_mₑ": 3.5, "effective_density_of_valence_states_at_300_K_per_cm3": 1.7e+20, "valence_top_at": "zone-boundary point k = (1, 0, 0)", "distance_to_the_next_valence_band_of_its_spin_eV": 0.04, "distance_to_the_valence_top_of_the_other_spin_eV": "over 3"}, "ground_state": {"method": "r²SCAN+U", "program": "dft", "energy_above_hull_meV_per_atom": 31, "magnetic_order": "ferromagnetic", "kind_of_order_is_decided_in_this_method": false}, "notes_on_the_results": {"notes": ["Electrons, whose edge lies at the zone-boundary point k = (1, 0, 0): 2.47 mₑ along b, 15.3 along a and 350 normal to the ab plane, with a harmonic mean of 6.34. Their density-of-states mass, that of one band with both spins which would hold as many carriers as all their valleys do, is 5.29 mₑ. At the edge's own wavevector, the next band of its spin lies 0.66 eV higher. Among the states within 0.1 eV of the edge, that vertical distance falls to zero. The other spin's edge lies about 0.03 eV higher.", "Holes, whose edge lies at the zone-boundary point k = (1, 0, 0): 4.05 mₑ along b, 4.54 at 6° from a and 25.9 at 6° from the normal to the ab plane, with a harmonic mean of 5.93. Their density-of-states mass, that of one band with both spins which would hold as many carriers as all their valleys do, is 3.52 mₑ. At the edge's own wavevector, the next band of its spin lies 0.43 eV lower. Among the states within 0.1 eV of the edge, that vertical distance falls to about 0.04 eV. The other spin's edge lies about 3.27 eV lower.", "The conduction band may be cerium's 4f, which r²SCAN misplaces.", "The remaining notes are on the crystal's structure and ground state.", "The lowest calculated mixture of competing phases rests on the fitted energy of Ce, with which that metal's compounds are usually off by 0.1 eV for each of its atoms, and seldom by over 0.3. Alloys and other metal-rich compounds of Ce are left out in r²SCAN+U, and one of them might lower the mixture.", "The magnetic order is undecided, since the lowest states are too close to rank with confidence.", "The gap depends on the order: in r²SCAN+U and on the same k-points, another state, with opposed spins and no net moment, has a gap that is 0.09 eV wider."], "on_the_method": {"known_error": "We have no test on magnets or on bands as narrow as its electrons' and holes', whose masses depend strongly on the functional and the U, and whose real carriers often hop as small polarons."}}, "run_times": {"this_property": ["r²SCAN+U single point with band energies, 5 runs (10 atoms, 120 k-points, spin-polarised): from 84 s (bands at 218 k-points) to 3.2 min (bands at 320 k-points) on 16 vCPUs (Intel Xeon), summing to 11 min.", "BoltzTraP2, band interpolation and Boltzmann transport (10 atoms, 11 bands, 440 irreducible k-points): 6 s on 4 vCPUs (AMD EPYC).", "Together these used 2.9 vCPU-hours."]}}